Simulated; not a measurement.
{"formula": "RhSCl", "space_group": "P3m1", "property": "effective masses", "method": {"name": "r²SCAN+rVV10 without spin–orbit coupling or phonons, as the bare bands' conductivity masses, averaged over each edge's carriers at 300 K", "program": "The DFT code and BoltzTraP2 26.3.1", "known_error": "We have no test on the edges of a gap that may lie between d levels, whose masses depend strongly on the functional."}, "notes": ["A carrier's mass is the harmonic mean over directions.", "The distance to the next band is the least at one k-point, among the states within 0.1 eV of the edge.", "Coordinates of k are in the reciprocal axes of the conventional cell.", "The remaining notes are on the crystal's structure and ground state.", "In our tests on compounds of Rh, Ir, Pd, Pt or Au with oxygen or a halogen, the gap in r²SCAN+rVV10 was typically 30 to 50% narrower than HSE06's, which may itself be too wide."], "caution": "Some of these results are doubtful; see the notes after them.", "structure": {"cell": {"a": 3.384, "c": 5.791}, "sites": [["Rh", "1a", 0, 0, 0], ["S", "1b", "1/3", "2/3", 0.2054], ["Cl", "1c", "2/3", "1/3", 0.729]], "relaxed_in": "r²SCAN+rVV10", "starting_structure": "a calculated one from the Alexandria database"}, "values": {"electron_mass_mₑ": 1.4, "electron_masses_by_direction_mₑ": {"in the ab plane": 1.4, "along c": 1.4}, "electron_density_of_states_mass_mₑ": 5.6, "effective_density_of_conduction_states_at_300_K_per_cm3": 3.4e+20, "conduction_bottom_at": "near k = (0.29, 0.29, 0)", "distance_to_the_next_conduction_band_eV": 0.05, "hole_mass_mₑ": 1.8, "hole_masses_by_direction_mₑ": {"in the ab plane": 1.5, "along c": 3.0}, "hole_density_of_states_mass_mₑ": 6.9, "effective_density_of_valence_states_at_300_K_per_cm3": 4.5e+20, "valence_top_at": "near k = (0.02, 0.16, 0.38)", "distance_to_the_next_valence_band_eV": 0.91}, "ground_state": {"method": "r²SCAN+rVV10", "program": "dft", "energy_above_hull_meV_per_atom": 11, "magnetic_order": "none"}, "notes_on_the_results": {"notes": ["HSE06 puts the valence top at Γ, so the holes' masses may differ from these.", "The remaining notes are on the crystal's structure and ground state.", "The crystal lies 11 meV per atom above another structure of this formula, one from our own calculations in space group R-3m."]}, "run_times": {"this_property": ["r²SCAN+rVV10 single point with band energies, 6 runs (3 atoms, 196 k-points): from 5 s (bands at 2 k-points) to 10 s (bands at 298 k-points) on 4 vCPUs (Intel Xeon), summing to 48 s.", "BoltzTraP2, band interpolation and Boltzmann transport (3 atoms, 3 bands, 623 irreducible k-points): 18 s on 4 vCPUs (AMD EPYC).", "Together these used 4.4 vCPU-minutes."]}}